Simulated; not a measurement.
{"subject": "Diffusion of one Hf adatom on Ta(110)", "series": ["Adatoms on Ta(110), in which the adatom changes", "Hf adatoms on metals' bcc (110) faces, in which the substrate's metal changes"], "substrate": "The cell has Ta₆₄ and one adatom, in 11.41 × 11.41 Å at 109°, and is 22.5 Å high. It was cut from the bcc crystal (a = 3.294 Å in r²SCAN+rVV10), with close-packed rows along x, and its lowest 32 atoms are held. The clean slab was relaxed in each semilocal method, also from one random shake, which found nothing lower by over 0.02 eV. No other reconstruction was tried, whatever the real face does.", "method": {"r²SCAN+rVV10": "Plane-wave PAW in the DFT code, with a cutoff of 450 eV (the middle of a smooth one), 3 × 3 k-points centred on Γ, Gaussian smearing of 0.15 eV extrapolated to zero, and a dipole correction. Spin is collinear, with a free moment. Each site and saddle is converged to 0.03 eV/Å on DFT's own forces, and each saddle's DFT curvature along its path is negative or nearly zero, unless a doubt says otherwise. Forces had an SCF tolerance of 1e-6 eV an atom, which is looser than the default. Each energy had the default, and the program's search for lower electronic states.", "PBEsol": "Converged in the same way at its own lattice constant (-0.4%), with a cutoff of 420 eV. Its points began at r²SCAN+rVV10's, and it had no search of its own for other sites or paths.", "RPBE": "Converged in the same way at its own lattice constant (+1.4%), with a cutoff of 420 eV. Its points began at r²SCAN+rVV10's, and it had no search of its own for other sites or paths.", "search": "The learned potential PET-MAD-S v1.6.0, corrected to this case's 11 r²SCAN+rVV10 points, proposed the structures. From 6 unlike places it found 1 site and traced 2 paths between sites, and 2 exchanges with one surface atom, of which DFT followed the lowest if it came within about 0.6 eV of the hops. Every energy here is DFT's, but which sites a saddle joins, and the stability of each point in other directions, rest on that corrected potential. An exchange that DFT didn't follow can still end far below the adatom's lowest site.", "left_out": "The energies have no zero-point or thermal part, and no spin–orbit coupling. The cell is neutral, and the surface has no defects but those named."}, "known_errors": ["Against 87 measured barriers on flat faces, mostly of metals, r²SCAN+rVV10's median error is 26% (0.08 eV), more often too high than too low, which misses our mark of 20%. Between cases that share an adatom or a substrate and differ by over 0.1 eV, it has the right order in 169 of 186 pairs, with a mean error of 47% of the mean difference. The measurements have errors too, and those of different laboratories sometimes differ severalfold. On the 67 that all three have, the median errors are 25% in r²SCAN+rVV10, 26% in PBEsol and 19% in RPBE.", "Against 26 measured adsorption energies of metal atoms, nearly all on metals, r²SCAN+rVV10's median error is 26% (0.53 eV; always guessing the measured median gives 15%), and it binds too strongly in 21. That misses our mark of 10%.", "A harder search from other starts, begun on another potential, was made for 24 random cases of this sort. It changed none of 31 barriers by over 0.03 eV, and 2 more had a value in only one of the searches. Rearranged structures are only met by chance, and it met one over 0.1 eV below the usual search's lowest in 1 of those cases. In one its lowest site was 1.6 eV (20%) higher.", "In 15 random cases on flat metals, two more layers with a finer k-mesh and more vacuum changed barriers by a mean of 0.01 eV (2% of their mean size) and at most 0.03 eV, and adsorption energies by a mean of 0.04 eV (1% or less of their mean size) and at most 0.14 eV. In 1 case the larger cell gave no barrier. In one more the two cells' lowest sites were unlike structures, 2.8 eV apart.", "In 11 random cases on flat metals, a wider cell changed barriers by a mean of 0.01 eV (3% of their mean size) and at most 0.07 eV, and adsorption energies by a mean of 0.04 eV (1% of their mean size) and at most 0.11 eV. In one more the two cells' lowest sites were unlike structures, 1.1 eV apart."], "meanings": "An adsorption energy is from the clean slab and the free atom, and is negative where the atom binds. A barrier for hopping is the highest saddle on the lowest route that was found from the adatom's lowest site to a copy of it, less that site's energy. A structure counts as rearranged, and not as a site, if an atom of the slab has left its place, or if the adatom lies over 2 Å below where it would touch the slab from above (by covalent radii).", "energies_eV": {"barrier for hopping, in the easiest direction": {"r²SCAN+rVV10": 0.366, "PBEsol": 0.369, "RPBE": 0.368}, "adsorption energy": {"r²SCAN+rVV10": -6.086, "PBEsol": -6.441, "RPBE": -5.363}}, "agreement_between_methods": ["The barrier for hopping spans 0.003 eV among these 3 methods, or 1% of their mean size.", "The adsorption energy spans 1.078 eV among these 3 methods, or 18% of their mean size.", "They agree on the sign of each energy that more than one of them gives."], "rates_per_second": {"about": "At 25, 100, 250 and 400 °C, for crossing one copy of that saddle from the site that its barrier counts from, by transition-state theory with no tunnelling or recrossing. Every method takes r²SCAN+rVV10's prefactors, which treat the adatom alone, on a held slab, as a quantum harmonic oscillator. The prefactors haven't been checked against measurements, and an error of 0.1 eV in a barrier changes a rate 49-fold at 25 °C and 5.6-fold at 400 °C.", "hopping, in the easiest direction": {"prefactor": "1.6e12, 1.6e12, 1.6e12, 1.6e12 (from vibrations of 1.6, 1.9 and 4.1 THz at the site, and 1.8 and 4.1 THz across the saddle)", "r²SCAN+rVV10": "1.1e6, 1.9e7, 4.9e8, 3.0e9", "PBEsol": "9.5e5, 1.7e7, 4.6e8, 2.8e9", "RPBE": "9.9e5, 1.8e7, 4.7e8, 2.9e9", "fastest_over_slowest": "1.1, 1.1, 1.1, 1.1"}}, "routes_in_r²SCAN+rVV10": {"barrier for hopping, in the easiest direction": "Routes of this height span the whole plane. On the corrected potential one of them has 1 move, of 2.9 Å, and advances by (-2.9, 0.0) Å."}, "sites_and_saddles_in_r²SCAN+rVV10": {"lowest site": {"place": "a long bridge (the lattice's own site)", "nearest_neighbours_A": "2 Ta at 2.69, 2 Ta at 3.04", "height_over_the_clean_slab's_outermost_atom_A": 2.01, "most_displaced_atom_of_the_slab": "Ta, by 0.10 Å", "adatom's_Bader_charge_e": 0.34, "adatom's_Hirshfeld_moment_muB": 0.0, "change_in_the_work_function_eV": -0.71, "atoms_around_the_adatom_A": "Hf 0.00 0.00 0.00; Ta -1.00 -1.41 -2.06; Ta 1.00 1.41 -2.06; Ta 1.90 -1.34 -1.95; Ta -1.90 1.34 -1.96; Ta 0.00 0.00 -4.27"}, "saddle of the hop": {"energy_over_the_lowest_site_eV": 0.366, "place": "a short bridge", "nearest_neighbours_A": "1 Ta at 2.64, 1 Ta at 2.65", "height_over_the_clean_slab's_outermost_atom_A": 2.07, "most_displaced_atom_of_the_slab": "Ta, by 0.15 Å", "adatom's_Bader_charge_e": 0.36, "adatom's_Hirshfeld_moment_muB": 0.43, "cell's_moment_muB": 0.56, "change_in_the_work_function_eV": -0.75, "adatom's_rough_share_of_the_motion_along_the_path": 0.93, "atoms_around_the_adatom_A": "Hf 0.00 0.00 0.00; Ta 0.53 -1.44 -2.15; Ta -0.55 1.44 -2.15; Ta 2.28 1.26 -1.99; Ta -2.30 -1.25 -1.99; Ta 3.37 -1.36 -2.03; Ta -3.39 1.36 -2.03"}}, "clean_surface": {"work_function_eV": {"r²SCAN+rVV10": 4.99, "PBEsol": 4.88, "RPBE": 4.65}, "top_layer's_d_band_centre_from_the_Fermi_level_eV": {"r²SCAN+rVV10": {"Ta": 1.23}}}, "free_atom": {"moment_muB": {"r²SCAN+rVV10": 2.0, "PBEsol": 2.0, "RPBE": 2.0}}, "run_times": ["r²SCAN+rVV10 relaxation of a bulk metal in the DFT code (1 atoms): 12 s on 8 vCPUs (AMD EPYC).", "r²SCAN+rVV10 relaxation of a clean slab (64 atoms): 846 s on 16 vCPUs (AMD EPYC).", "search for sites and paths on the learned potential PET-MAD-S v1.6.0 (65 atoms): 156 s on 8 vCPUs (Intel Xeon).", "r²SCAN+rVV10 single points that steer the search in the DFT code, 3 runs (65 atoms): 596 to 1,571 s each on 16 vCPUs (Intel Xeon, Intel Xeon 6975P-C).", "search for sites and paths on the learned potential PET-MAD-S v1.6.0, corrected to the DFT points so far, 2 runs (65 atoms): 158 to 206 s each on 8 vCPUs (AMD EPYC).", "r²SCAN+rVV10 points that settle a minimum, and its search for lower states, in the DFT code (65 atoms): 1,868 s on 16 vCPUs (AMD EPYC).", "r²SCAN+rVV10 points that settle a saddle, and its search for lower states, in the DFT code (65 atoms): 2,741 s on 16 vCPUs (Intel Xeon 6975P-C).", "r²SCAN+rVV10 single point of a clean slab, with the search for lower states, in the DFT code (64 atoms): 767 s on 16 vCPUs (AMD EPYC).", "r²SCAN+rVV10 states of a free atom in the DFT code (1 atoms): 61 s on 8 vCPUs (AMD EPYC).", "r²SCAN+rVV10 single points for the adatom's vibrations in the DFT code, 2 runs (65 atoms): 473 to 1,478 s each on 16 vCPUs (AMD EPYC, Intel Xeon).", "PBEsol relaxation of a bulk metal in the DFT code (1 atoms): 8 s on 8 vCPUs (AMD EPYC).", "PBEsol relaxation of a clean slab, 2 runs (64 atoms): 30 to 420 s each on 16 vCPUs (AMD EPYC).", "PBEsol single point of a clean slab, with the search for lower states, in the DFT code (64 atoms): 391 s on 16 vCPUs (AMD EPYC).", "PBEsol states of a free atom in the DFT code (1 atoms): 22 s on 8 vCPUs (AMD EPYC).", "PBEsol points that settle a minimum, and its search for lower states, in the DFT code (65 atoms): 967 s on 16 vCPUs (AMD EPYC 9755).", "PBEsol points that settle a saddle, and its search for lower states, in the DFT code (65 atoms): 1,045 s on 16 vCPUs (AMD EPYC).", "RPBE relaxation of a bulk metal in the DFT code (1 atoms): 9 s on 8 vCPUs (AMD EPYC).", "RPBE relaxation of a clean slab, 2 runs (64 atoms): 38 to 529 s each on 16 vCPUs (AMD EPYC).", "RPBE single point of a clean slab, with the search for lower states, in the DFT code (64 atoms): 413 s on 16 vCPUs (AMD EPYC).", "RPBE states of a free atom in the DFT code (1 atoms): 27 s on 8 vCPUs (AMD EPYC).", "RPBE points that settle a minimum, and its search for lower states, in the DFT code (65 atoms): 1,030 s on 16 vCPUs (AMD EPYC).", "RPBE points that settle a saddle, and its search for lower states, in the DFT code (65 atoms): 2,225 s on 16 vCPUs (Intel Xeon Platinum 8488C)."]}